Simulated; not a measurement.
{"step": "PF2* → PF* + F*", "face": "Rh(211)", "about": "Part of a network of reactions for the thermal atomic layer deposition of Rh on itself. The slab was cut from the crystal at rev-vdW-DF2's lattice (a = 3.811 Å), and is 8.4 Å thick, with its lowest 50% of atoms held. It has (111) terraces three atoms wide, between (100) steps. In rev-vdW-DF2's tests of this slab with Cl, CO and an adatom, a finer k-mesh than the energies' moved an energy of adsorption by up to 0.02 eV (1.3%), a wider cell (where the site was the same) by 0.006 eV (0.4%), and more held layers by 0.03 eV (1.7%), where the percentages are of those energies' mean size. The clean slab has no moment in rev-vdW-DF2, but r²SCAN+rVV10 has a magnetic state that is 2 meV an atom lower, which isn't used.", "method": "Plane-wave PAW DFT in our DFT code. rev-vdW-DF2 made the structures and vibrations, from starts that learned potentials proposed, and r²SCAN+rVV10, optB88-vdW and RPBE are single points on those structures. optB88-vdW is close kin to rev-vdW-DF2, so their agreement shows little, and RPBE has no dispersion, so it binds large fragments too weakly. A star marks what is adsorbed. Each fragment is alone in its cell on a clean face, where a film that grows is crowded and rough. Energies are electronic, with no zero-point energy unless they say so. The slab is Rh72, with its lowest 36 atoms held, in a cell of 1.07 nm² by 25 Å, with a dipole correction. Its k-mesh is 2×2 shifted for structures and 3×3 for energies, which are extrapolated from a Gaussian smearing of 0.2 eV. Each energy had a search for lower electronic states. rev-vdW-DF2's also tested for a magnet, and the other methods have spin only where it found one. Wavenumbers are with the slab held still, so by the reduced mass the stretch of a bond to one of its atoms is too low, by up to about half where that atom is much the lighter. Reactants and products are each at their lowest found, and apart, from runs that aren't among those timed here. Atoms count as bonded within 1.22 times the sum of their covalent radii plus 0.1 Å, and hollows of different stacking aren't told apart.", "search": "The learned potential PET-MAD began 18 scans and 40 guesses with the bonds half made, and refined the lowest, which it also tried at 24 other places. Another learned potential climbed from 32 copies of the lowest tops. DFT tried 2 of the lowest paths, and a lower one may exist. Moves between sites and conformers are taken to be faster than the step. One calculator jumped between all these structures, which is the likely cause of any warning on its trajectory's energy.", "known_errors": ["Against 15 barriers of small molecules on Ru, Rh, Ir and NiAl, derived from measurements (three are those of functionals that match molecular beams, one of them RPBE), the mean absolute error was 0.41 eV (46% of the mean size) in rev-vdW-DF2, 0.50 (55%) in r²SCAN+rVV10, 0.35 (39%) in optB88-vdW and 0.16 (18%) in RPBE. On average rev-vdW-DF2 put the 7 from the gas 0.56 eV (77%) too low, the 5 splittings on the surface 0.29 eV (31%) too low and the 3 recombinations 0.28 eV (22%) too high. In rev-vdW-DF2, 29 differences between them of over 0.2 eV (0.87 on average) were 58% off, and 86% had the right sign. So rev-vdW-DF2 missed our pass mark (0.2 eV and 25%, with differences under 50% off and 85% right in sign). RPBE met it. Trends between faces are barely tested. No measured case had a halogen, a precursor or a large ligand, or was on Mo or a silicide.", "A random 162 steps were searched again on PET-MAD alone, about three times as hard and from another seed. In rev-vdW-DF2 its top was over 0.1 eV lower (about 14% of a typical barrier) in 24, and that much higher in 11. Only 10 of the lower ones were converged saddles that lead to the products, and those were at most 0.5 eV lower.", "As a test of the program alone, VASP made r²SCAN+rVV10 single points on the same structures for 1099 steps of smaller fragments without spin. Its barriers differed from our DFT code's by a mean 0.004 eV (0.6% of their mean size), and by at most 0.03."], "outcome": "The top is a saddle that was converged on DFT's forces, with a negative curvature along its mode. DFT relaxations from its two sides gave the structures before and after it. Those could stop at 0.05 eV/Å, so either may be a shelf and no true minimum.", "top_above_the_reactants_eV": {"rev-vdW-DF2": 0.39, "r²SCAN+rVV10": 0.29, "optB88-vdW": 0.5, "RPBE": 0.66, "range": "0.37 eV, 80% of their mean size (0.21 eV without RPBE)"}, "reaction_energy_eV": {"rev-vdW-DF2": -0.81, "r²SCAN+rVV10": -1.06, "optB88-vdW": -0.69, "RPBE": -0.55, "range": "0.51 eV, 66% of their mean size (0.37 eV without RPBE)", "signs": "agree"}, "rates": {"about": "By transition-state theory, at kT/h over the highest in free energy of the top and the two sides, with no tunnelling, diffusion or count of equivalent paths. Where two fragments meet, a constant is per site, and is to be multiplied by both coverages. The adsorbate's atoms vibrate harmonically on a rigid slab, with imaginary modes and those under 50 cm⁻¹ raised to that, which understates the entropy of what is loosely bound.", "°C": [200, 300, 400], "forward": {"rev-vdW-DF2_zero_point_change_to_the_top_eV": -0.04, "rev-vdW-DF2_prefactor_over_the_top_at_300_°C_per_s": "3.9e+12", "log10_rate_constant_per_s": {"rev-vdW-DF2": [8.8, 9.5, 10.0], "r²SCAN+rVV10": [9.9, 10.4, 10.7], "optB88-vdW": [7.6, 8.5, 9.2], "RPBE": [5.9, 7.1, 8.0], "range": [4.0, 3.3, 2.7], "range_without_RPBE": [2.3, 1.9, 1.5]}}, "backward": {"rev-vdW-DF2_zero_point_change_to_the_top_eV": -0.01, "rev-vdW-DF2_prefactor_over_the_top_at_300_°C_per_s": "6.1e+12", "log10_rate_constant_per_s": {"rev-vdW-DF2": [0.1, 2.3, 3.9], "r²SCAN+rVV10": [-1.5, 1.0, 2.8], "optB88-vdW": [0.2, 2.4, 4.0], "RPBE": [0.0, 2.3, 3.8], "range": [1.7, 1.4, 1.2], "range_without_RPBE": [1.7, 1.4, 1.2]}}}, "in_rev-vdW-DF2": {"apart": {"PF2*": "P to 2 Rh", "F*": "F to 2 Rh", "PF*": "P to 5 Rh"}, "along_the_path": {"before": {"eV_against_the_top_on_the_structures_mesh": -0.28, "parting_P2–F3_Å": 1.64, "bonded": "P to 4 Rh"}, "top": {"eV_against_the_top_on_the_structures_mesh": 0.0, "parting_P2–F3_Å": 2.1, "bonded": "P to 5 Rh; F to 1 Rh"}, "after": {"eV_against_the_top_on_the_structures_mesh": -1.09, "parting_P2–F3_Å": 3.54, "bonded": "P to 5 Rh; F to 2 Rh"}}, "at_the_top": {"bonds_to_the_slab_Å": {"P2–Rh(s)": [2.28, 2.3, 2.32, 2.45, 2.94], "F3–Rh(s)": [2.1]}, "own_bonds_Å": {"F1–P2": 1.6, "P2–F3": 2.1}, "bader_charge_e": -0.31, "bader_charges_e": {"F1": -0.79, "P2": 1.09, "F3": -0.62}, "work_function_eV": {"clean": 5.15, "with_it": 5.63}, "d_band_centre_of_the_bonded_atoms_when_clean_eV": -1.76, "largest_move_of_a_slab_atom_Å": 0.12, "wavenumbers_cm-1": "172i 65 118 169 209 280 303 407 763", "structure_Å": "F1 0.00 0.00 1.73; P2 -0.41 -0.94 0.50; F3 0.01 -2.44 1.91; Rh(s) -1.13 0.25 -1.35; Rh(s) 0.98 -1.49 -1.25; Rh(s) 1.34 1.11 -0.70; Rh(s) -0.46 -3.34 0.07; Rh(s) -2.56 -1.53 0.05"}}, "run_times": ["a search for a fragment's poses with the learned potential PET-MAD (75 atoms): 330 s on 16 vCPUs (AMD EPYC).", "a search for a step's saddles with the learned potential PET-MAD (75 atoms): 776 s on 16 vCPUs (Intel Xeon).", "rev-vdW-DF2 search for a saddle and its ends in our DFT code, with the learned potential PET-MAD choosing the steps (75 atoms): 558 s on 16 vCPUs (AMD EPYC).", "rev-vdW-DF2 relaxation of a slab in our DFT code (72 atoms): 34 s on 16 vCPUs (AMD EPYC).", "rev-vdW-DF2 single point on a slab in our DFT code, with a search for lower electronic states, 3 runs (72 to 75 atoms): 25 to 781 s each on 16 vCPUs (AMD EPYC, Intel Xeon).", "r²SCAN+rVV10 single point on a slab in our DFT code, with a search for lower electronic states, 2 runs (72 to 75 atoms): 122 to 216 s each on 16 vCPUs (AMD EPYC).", "optB88-vdW single point on a slab in our DFT code, with a search for lower electronic states, 2 runs (72 to 75 atoms): 38 to 54 s each on 16 vCPUs (AMD EPYC).", "RPBE single point on a slab in our DFT code, with a search for lower electronic states, 2 runs (72 to 75 atoms): 29 to 88 s each on 16 vCPUs (AMD EPYC).", "searches for saddles and their ends with a learned potential, and not DFT (75 atoms): 16 s on one shared H100.", "rev-vdW-DF2 force constants of an adsorbate by finite differences in our DFT code (75 atoms): 388 s on 16 vCPUs (AMD EPYC)."]}